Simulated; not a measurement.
{"formula": "Li3P7", "space_group": "P2_12_12_1", "property": "point defect", "of": {"defect": "Ge on P's site", "site": ["P", "4a", 0.0339, 0.9436, 0.566]}, "method": {"name": "r²SCAN supercell at one k-point, searched from several starting structures in PBEsol, corrected for its size, and set against HSE06's band edges", "program": "VASP 6.6.1, with our DFT code for the band edges and the permittivity, and pydefect 0.10.1 for the correction", "known_error": "Twenty-four acceptors' levels were 0.26 eV from measured ones on average, and mostly too deep, and localised holes were up to 0.8 eV too deep; formation energies were 0.5 eV off for Schottky and Frenkel pairs, nearly all in halides, and a like calculation of neutral oxygen vacancies was 0.8 eV off."}, "notes": ["Charges from +1 to −1 were calculated, in a supercell of 80 atoms whose images lie 12.4 Å apart. There, at one mean-value k-point, away from Γ, VASP relaxed eleven defect structures with PBEsol, and then, with r²SCAN, the best at each charge that the defect held. A relaxation stops, often at its first step in the second functional, once it is predicted to gain under 4 meV more in the first or 8 meV in the second, and that gain is counted. One that runs out of steps may have up to 50 meV left. The size correction (after Kumagai and Oba) uses a static permittivity of 9.1 to 10.4 by axis. Of three sites it is on the one that is lowest at a charge of −1, by 0.16 and 0.63 eV in PBEsol. Its other charges were started only there, and on another site its levels may differ. Of the seven sites that P has, only three were calculated.", "The remaining notes are on the crystal's structure and ground state.", "The gap in r²SCAN is typically 20 to 30% too narrow, by our tests."], "caution": "Some of these results are doubtful; see the notes after them.", "values": {"host_band_gap_eV": 2.54, "stable_charges": [0, -1], "further_charges_may_be_stable": true, "transition_levels": [{"charges": "0/-1", "above_valence_band_eV": 0.67, "below_conduction_band_eV": 1.87, "kind": "hole localised at the defect"}], "formation_energy_with_fermi_level_at_valence_band_top_eV": {"0": 1.15, "-1": 1.82}, "formation_energy_with_fermi_level_in_mid_gap_eV": 0.55, "growth_for_these_energies": {"favours_the_defect": "most", "chemical_potentials_from_elements_at_0_K_eV": {"Ge": 0.0, "P": -0.08}, "in_equilibrium_with": ["elemental Ge", "solid LiP₂ (structure by analogy)", "solid Li₃P₁₁ from OQMD"]}, "unpaired_electrons": {"0": 1, "-1": 0}}, "structure": {"cell": {"a": 7.625, "b": 9.831, "c": 10.536}, "sites": [["Li", "4a", 0.0703, 0.0255, 0.0147], ["Li", "4a", 0.0977, 0.801, 0.8093], ["Li", "4a", 0.1508, 0.6929, 0.3161], ["P", "4a", 0.0334, 0.9298, 0.2343], ["P", "4a", 0.0339, 0.9436, 0.566], ["P", "4a", 0.0945, 0.6334, 0.0048], ["P", "4a", 0.1265, 0.2816, 0.0046], ["P", "4a", 0.1366, 0.0483, 0.3882], ["P", "4a", 0.1841, 0.4287, 0.6178], ["P", "4a", 0.218, 0.3747, 0.1805]], "relaxed_in": "r²SCAN", "starting_structure": "a calculated one from the Materials Project"}, "ground_state": {"method": "r²SCAN", "program": "our DFT code", "energy_above_hull_meV_per_atom": 3, "magnetic_order": "none"}, "notes_on_the_results": {"notes": ["Aligned by the mean electrostatic potential, HSE06's valence-band top lies 0.27 eV below r²SCAN's, and its conduction-band bottom 0.18 eV above r²SCAN's, whose gap is 2.08 eV with the supercell's settings. Unless it is said below, a deep level stays put while those edges move, so its depth changes by that edge's shift.", "At the level (0/−1) the hole is localised on a pair of P that were 3.38 Å apart. Its energy is taken from the orbital that it empties, in the distorted cell with that orbital filled, since r²SCAN would spread it out, and moves with the valence-band top from r²SCAN to HSE06. In our tests holes that spread this far over their neighbours came out 0.2 to 0.3 eV too deep in a cell of the usual size. It isn't known whether the defect can turn positive, since no starting structure put a second hole into the first one's distortion.", "At a charge of −1, it has 3 P at 2.32 to 2.46 Å, where P had 3 P at 2.14 to 2.28 Å. At a charge of 0 the defect has the localised hole. It is shared by two P, which close from 3.38 to 3.17 Å and hold 30% and 19% of its orbital.", "These energies put the crystal 3 meV per atom above its competing phases of other formulas, which is within the functional's error, so it is taken as level with them, which narrows the chemical potentials' range or fixes them.", "The following capture's numbers are only for information, and aren't settled, since the carrier is loosely trapped, and in GaN such a one's emission came out 0.8 eV too low. At a charge of 0 the defect can capture an electron from the conduction-band bottom, which frees 1.87 eV. The atoms then move, by 2.3 amu^½ Å in mass-weighted distance, and give 0.41 eV to phonons, so the emission peaks at 1.46 eV. Of that relaxation, 0.11 eV is the correction for the cell's size, mostly for the ions' polarisation beyond it. The motion and its forces are only those within the cell. By the forces that set off that motion, the phonons' mean energy is 33 meV, and so the Huang–Rhys factor is 12. That makes the band 0.28 eV wide at half its height in the cold, and 0.37 eV at 300 K. The two states' parabolas cross 1.3 eV up, which is the classical barrier to capture without light. Any error in HSE06's gap passes into these energies.", "These further numbers aren't settled. A state at a charge of +1 isn't counted, since this method can't put a further, loosely held hole on the same footing as the trapped first one. If it is counted, then by r²SCAN's own states, at +1, 0 and −1, without the trapped one, (+1/0) lies 0.13 eV above the valence-band top. A carrier in a wide orbital is counted from its band edge there, and moves with it from r²SCAN to HSE06. The energy of so spread a hole depends on the cell. At its one k-point, the perfect crystal's highest filled level lies 0.07 eV below the valence-band top.", "With the Fermi level less than 0.72 eV below the conduction-band bottom its energy is below zero, so it would form until it had pushed the Fermi level back.", "Only the nearest neighbours are listed, so longer bonds may be left out. HSE06 often makes so wide a gap too narrow, by a few tenths of an eV or, in the widest, by over 2 eV, so levels may lie further from one edge or both than is given, and one just inside the true gap may be missed. The edges' error also passes into the formation energies of charged states, and of those with a shallow or localised carrier."]}, "run_times": {"this_property": ["Our DFT code, r²SCAN single point (40 atoms, 3×3×3 k-mesh): 8 s on 16 vCPUs (AMD EPYC).", "Our DFT code, HSE06 single point with band energies (40 atoms, 3×3×3 k-mesh, bands at 3 k-points): 4.7 min on 32 vCPUs (AMD EPYC).", "Our DFT code, r²SCAN single point with band energies (40 atoms, 36 k-points, bands at 4 k-points): 13 s on 16 vCPUs (AMD EPYC).", "Our DFT code, r²SCAN DFPT Γ-point phonons, permittivity and Born charges with their ground state (40 atoms, 24 k-points, further k-points of its own for the field's response): 3.8 min on 16 vCPUs (AMD EPYC).", "pydefect, finite-size charge corrections, 30 runs: 2 to 4 s each on 4 vCPUs (AMD EPYC), summing to 93 s.", "Its runs, timed or not, include those on the perfect crystal, and any on an element, but not those behind its hull of competing phases."]}}